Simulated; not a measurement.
{"formula": "SrCrO4", "space_group": "P2_1/c", "property": "the band gap in LAK, TASK, mTASK or HLE17, semilocal stand-ins for a hybrid", "method": {"name": "a meta-GGA made for gaps, starting from the crystal as relaxed in r²SCAN", "program": "VASP 6.6.1", "settings": {"functional": "TASK"}, "run_in": "TASK", "in_general": "Each meta-GGA is self-consistent on the ground state's structure and magnetic order, without spin–orbit coupling. Against measured gaps, our mean signed errors for s–p semiconductors and for insulators over 4.5 eV were: TASK +0.1 and −0.5 eV, mTASK +0.4 and +0.5, LAK −0.2 and −2.4, HLE17 −0.3 and −1.7, and r²SCAN −0.6 and −2.5. All were low for oxides with empty d shells, and TASK averaged −0.7 in oxides and fluorides. VASP gives the levels, and our own scripts find the band edges. Any check in GPAW calls Libxc through a wrapper of our own for LAK and HLE17, and makes some of its PAW files afresh."}, "structure": {"cell": {"a": 6.734, "b": 7.392, "c": 8.595, "beta": 126.57}, "sites": [["Sr", "4e", 0.1709, 0.1578, 0.2731], ["Cr", "4e", 0.3119, 0.6652, 0.1971], ["O", "4e", 0.1199, 0.6618, 0.6197], ["O", "4e", 0.2003, 0.5046, 0.2568], ["O", "4e", 0.33, 0.6019, 0.0238], ["O", "4e", 0.4071, 0.2202, 0.1217]], "relaxed_in": "r²SCAN", "starting_structure": "a measured one from the Crystallography Open Database"}, "values": {"band_gap_in_TASK_in_eV": 3.39, "excess_of_the_least_direct_gap_over_the_band_gap_in_TASK_in_eV": 0.02}, "notes_on_the_results": {"notes": ["Band gap in TASK, by VASP, on the structure that r²SCAN gave: 3.39 eV, indirect, from the zone-boundary point k = (0.5, 0, 0) to a point near k = (0.2, 0, −0.6). The least direct gap is 3.41 eV, at a point near k = (0.44, 0, 0.1). Here k is in the reciprocal axes of the conventional cell.", "Band gap in r²SCAN itself, by our DFT code in the ground state: 3.12 eV, indirect, from the zone-boundary point k = (0.5, 0, 0) to a point near k = (0.1, 0.17, 0.13)."]}, "run_times": {"this_calculation": ["VASP, TASK ground state and band-edge search (24 atoms, 36 k-points): 20 min on 16 vCPUs (Intel Xeon)."]}}